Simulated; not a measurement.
{"step": "Ru(CH2CHCHCH2)(PhEt)* → Ru(PhEt)* + CH2CHCHCH2*", "covered_by": "CO*, 12 in the cell, or 7.5 a nm²", "abbreviations": {"PhEt": "ethylbenzene, C8H10"}, "face": "Ru(0001)", "about": "Part of a network of reactions for the thermal atomic layer deposition of Ru on itself. The slab was cut from the crystal at rev-vdW-DF2's lattice (a = 2.711, c = 4.276 Å), and is 6.4 Å thick, with its lowest 50% of atoms held. In rev-vdW-DF2's tests of this slab with Cl, CO and an adatom, a finer k-mesh than the energies' moved an energy of adsorption by up to 0.01 eV (0.5%), a wider cell (where the site was the same) by 0.01 eV (0.6%), and more held layers by 0.07 eV (3.3%), where the percentages are of those energies' mean size.", "method": "Plane-wave PAW DFT in our DFT code. rev-vdW-DF2 made the structures and vibrations, from starts that learned potentials proposed, and r²SCAN+rVV10, optB88-vdW and RPBE are single points on those structures. optB88-vdW is close kin to rev-vdW-DF2, so their agreement shows little. RPBE has no dispersion, so it binds large fragments too weakly, to the slab and to each other. A star marks what is adsorbed. Energies are electronic, with no zero-point energy unless they say so. PET-MAD ran with D3 dispersion. The slab is Ru100, with its lowest 50 atoms held, in a cell of 1.59 nm² by 27.5 Å, with a dipole correction. Its k-mesh is 2×2 shifted for structures and 3×3 shifted for energies, which are extrapolated from a Gaussian smearing of 0.2 eV. Each energy had a search for lower electronic states. rev-vdW-DF2's also tested for a magnet, and the other methods have spin only where it found one. In a bond or a structure the slab's atoms are marked (s) and the layer's (l), and z is from the slab's highest atom under the layer alone. Atoms count as bonded within 1.22 times the sum of their covalent radii plus 0.1 Å, and hollows of different stacking aren't told apart. Wavenumbers are with the slab held still, so by the reduced mass the stretch of a bond to one of its atoms is too low, by up to about half where that atom is much the lighter. The layer is held still too, so the stretch of a heavy atom's bond to one of its light atoms can be several times too low. The layer's copies are spectators, and whatever the equation names is added to them. Every structure has that same count, which stay whole on the slab but are arranged anew, and its energy is taken against the layer alone, as its own search arranged it, which needn't be the lowest way. What is added can squeeze the spectators into the rest of a small cell, which can cost more than on a wide face at this coverage. Only a metal atom that is added, bare or in a complex, may bond to spectators, and not if one of its ligands is their like. Any other bond to one counts as another species, and so as another step. Whether such a layer would form, or last at a process's temperature, isn't tested here. Each reactant and product is at its lowest found, in a cell of its own with the whole layer. But Ru(CH2CHCHCH2)(PhEt)* was sought by landing the free molecule, so a lower form may lie behind a barrier. A path may pass through such a form, and the values still count from the given one.", "the_layer_alone_in_rev-vdW-DF2": {"copies_by_their_bonds": {"C to 1 Ru": 9, "C to 3 Ru": 3}}, "search": "The learned potential PET-MAD began 32 scans, tried tops in 96 further arrangements of the spectators, and refined the lowest. DFT tried 2 of its lowest paths, and a lower one may exist. Moves between sites, of the spectators too, are taken to be faster than the step.", "known_errors": ["Against 15 barriers of small molecules on Ru, Rh, Ir and NiAl, derived from measurements (three are those of functionals that match molecular beams, one of them RPBE), the mean absolute error was 0.41 eV (46% of the mean size) in rev-vdW-DF2, 0.50 (55%) in r²SCAN+rVV10, 0.35 (39%) in optB88-vdW and 0.16 (18%) in RPBE. On average rev-vdW-DF2 put the 7 from the gas 0.56 eV (77%) too low, the 5 splittings on the surface 0.29 eV (31%) too low and the 3 recombinations 0.28 eV (22%) too high. In rev-vdW-DF2, 29 differences between them of over 0.2 eV (0.87 on average) were 58% off, and 86% had the right sign. So rev-vdW-DF2 missed our pass mark (0.2 eV and 25%, with differences under 50% off and 85% right in sign). RPBE met it. Trends between faces are barely tested. No measured case had a halogen, a precursor or a large ligand, or was on Mo or a silicide.", "In all 26 whole reactions that were checked against tabulated enthalpies (of metal halides, carbonyls and RuO₄), all four methods put the way from the gaseous precursor to the film too far uphill, by a mean 1.6 to 1.9 eV a molecule (47% to 57% of the mean size). Their spread doesn't show this error, and how it's shared among the steps is unknown.", "That check is of clean faces. Among spectators only two values were checked, water's binding among O on Ru and CO's barrier to burning among O on Rh (with 0.44 of a layer, against the measured 0.5), and the mean absolute error was 0.18 eV (20% of the mean size) in rev-vdW-DF2, 0.33 (37%) in r²SCAN+rVV10, 0.18 (21%) in optB88-vdW and 0.27 (30%) in RPBE. These are too few for a pass.", "A lower arrangement may exist. A fragment that is no step's reactant has seldom had such a start.", "Of 161 random states and tops on covered faces, a search twice as long from another seed found one lower by over 0.1 eV for 29 (18%), by 1.12 eV at most, and only a higher one for 25. It found one for 1 of the 2 that had none.", "In 14 random cases with no spin in the narrower cells, VASP's r²SCAN+rVV10 gave the saddles' heights over their two ends within 0.008 eV of this program's on average (1.0% of their mean size), and 0.04 eV at worst."], "outcome": "On the lowest proposed path DFT couldn't converge this step's saddle, so the barrier is only an estimate, which may be too high or too low. The top is no stationary point: DFT relaxed it with its reacting coordinates held where PET-MAD's path was highest, and with springs on any other bond within the adsorbate that was about to part. Its distances from the slab were held too, as a first relaxation slid away from that point or was otherwise unsound. ", "top_above_the_reactants_eV": {"clean": {"rev-vdW-DF2": 0.65, "r²SCAN+rVV10": 0.56, "optB88-vdW": 0.75, "RPBE": 1.2}}, "top_above_the_free_molecule_eV": {"clean": {"rev-vdW-DF2": -2.87, "r²SCAN+rVV10": -3.45, "optB88-vdW": -2.66, "RPBE": 0.46}}, "entrance": "PET-MAD pressed the molecule through the layer onto the slab and lifted it off in several ways, and DFT relaxed only the highest point of the lowest one or two, with the height of its centre held and springs that keep its bonds from stretching far, which can raise it. A point whose layer then moved by over 0.8 Å is passed over, so the easiest way in may be lower. It lay 2.5 Å from the slab, and at -0.71 eV against the free molecule in rev-vdW-DF2. So no clear barrier over the gas was seen, but the potential may hide one further in. In rev-vdW-DF2 it takes 1.1 eV/Å to hold it there, so it's on a steep slope, and the top lies elsewhere. The layer moved by up to 0.8 Å in that relaxation, so a point further in may lie higher.", "in_rev-vdW-DF2": {"apart": {"Ru(CH2CHCHCH2)(PhEt)*": "Ru to 3 Ru; C to 1 Ru (×4); C to 2 Ru"}, "at_the_top": {"bonds_to_the_slab_Å": {"Ru1–Ru(s)": [2.39, 2.54, 2.69]}, "own_bonds_Å": {"Ru1–C2": 2.47, "C2–C5": 1.37, "C5–C7": 1.44, "C7–C9": 1.35, "C12–C16": 1.53, "C16–C19": 1.5, "Ru1–C20": 2.45, "C19–C20": 1.41, "Ru1–C22": 2.2, "C20–C22": 1.42, "Ru1–C24": 2.29, "C22–C24": 1.42, "C24–C26": 1.43, "C19–C28": 1.42, "C26–C28": 1.4}, "bader_charge_e": 0.65, "bader_charges_e": {"Ru1": 0.32, "C2": -0.13, "C5": 0.01, "C7": -0.0, "C9": -0.01, "C12": 0.03, "C16": 0.04, "C19": -0.0, "C20": -0.08, "C22": -0.1, "C24": -0.1, "C26": -0.03, "C28": -0.04}, "work_function_eV": {"the_layer_alone": 6.45, "with_it": 5.29}, "wavenumbers_cm-1": "83i 33 41 51 65 73 76 79 98 102 115 125 130 143 195 207 229 261 266 292 311 359 403 459 504 523 574 595 627 654 717 745 770 781 837 871 901 907 939 941 953 963 980 987 1003 1020 1049 1051 1074 1105 1140 1143 1163 1217 1248 1274 1293 1326 1343 1344 1366 1371 1410 1418 1435 1444 1454 1479 1497 1523 1590 2674 2841 2949 2998 3017 3028 3038 3048 3066 3072 3100 3104 3110 3120 3139 3154", "to_the_nearest_spectators_Å": ["H29–O(l) 2.29", "H17–O(l) 2.36", "H29–O(l) 2.40"]}}, "notes": ["In RPBE the reactant lies above the free molecule at this structure, so barriers and rates from that state mean little there."], "doubts": ["Some of these results are doubtful; see the notes after them."], "notes_on_the_results": {"doubts": ["Ru(CH2CHCHCH2)(PhEt)* has a ring that lies on the surface, and holds its Ru by only one carbon, so it's well on the way to splitting.", "In rev-vdW-DF2 1 of 6 starts of Ru(CH2CHCHCH2)(PhEt)* didn't stay as they were. The lowest of those became Ru(CH2CHCHCH2)* + PhEt*, 0.72 eV below the given state, which may be short-lived.", "Ru(CH2CHCHCH2)(PhEt)* on the clean face is 0.16 eV higher in rev-vdW-DF2 in the lowest pose found with no bond past the usual limit."]}, "run_times": ["a search for a fragment's layers with the learned potential PET-MAD (162 atoms): 6,387 s on 16 vCPUs (Intel Xeon).", "anneals by molecular dynamics, and relaxations with a learned potential, and not DFT (124 atoms): 108 s on one shared H100.", "relaxations with a learned potential, and not DFT (124 atoms): 2 s on one shared H100.", "rev-vdW-DF2 relaxation of a slab in our DFT code, 4 runs (124 atoms): 232 to 694 s each on 16 vCPUs (AMD EPYC).", "rev-vdW-DF2 single point on a slab in our DFT code, with a search for lower electronic states, 3 runs (124 atoms): 91 to 3,045 s each on 16 vCPUs (AMD EPYC, Intel Xeon).", "a search for a fragment's poses with the learned potential PET-MAD (129 atoms): 1,349 s on 16 vCPUs (AMD EPYC).", "a search for a step's saddles with the learned potential PET-MAD, 2 runs (129 to 153 atoms): 3,543 to 5,073 s each on 16 vCPUs (AMD EPYC, Intel Xeon).", "a search for a fragment's poses among spectators with the learned potential PET-MAD (153 atoms): 3,150 s on 16 vCPUs (Intel Xeon).", "rev-vdW-DF2 search for a saddle and its ends in our DFT code, with the learned potential PET-MAD choosing the steps (153 atoms): 15,295 s on 16 vCPUs (AMD EPYC).", "r²SCAN+rVV10 single point on a slab in our DFT code, with a search for lower electronic states, 2 runs (124 to 153 atoms): 662 to 1,275 s each on 16 vCPUs (Intel Xeon).", "optB88-vdW single point on a slab in our DFT code, with a search for lower electronic states, 2 runs (124 to 153 atoms): 215 to 370 s each on 16 vCPUs (Intel Xeon).", "RPBE single point on a slab in our DFT code, with a search for lower electronic states, 2 runs (124 to 153 atoms): 228 to 341 s each on 16 vCPUs (Intel Xeon).", "rev-vdW-DF2 relaxation of a held top in our DFT code, with the learned potential PET-MAD choosing the steps (153 atoms): 486 s on 16 vCPUs (Intel Xeon).", "a run of our DFT code that needed more memory (153 atoms): 400 s on 16 vCPUs (AMD EPYC).", "rev-vdW-DF2 single point on a slab in our DFT code, with a search for lower electronic states (153 atoms): 765 s on 32 vCPUs (Intel Xeon).", "rev-vdW-DF2 force constants of an adsorbate by finite differences in our DFT code, 5 runs (153 atoms): 1,315 to 3,920 s each on 16 vCPUs (AMD EPYC, Intel Xeon)."]}